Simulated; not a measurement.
{"material": "A free film of tetragonal (P4₂/nmc) Hf0.5Zr0.5O2 with (112) faces, 4 layers of cations thick, at its crystal's own lattice, bare", "series": ["A free film of tetragonal (P4₂/nmc) Hf0.5Zr0.5O2 with (112) faces, at its crystal's own lattice, bare. What changes is the thickness.", "A free film of a compound in the phase tetragonal (P4₂/nmc) with (112) faces, 4 layers of cations thick, at its crystal's own lattice, bare. What changes is the compound.", "A free film of Hf0.5Zr0.5O2 with faces that come from the fluorite cube's {110}, 4 layers of cations thick, at its crystal's own lattice, bare. What changes is the phase and its face."], "method": "Plane-wave PAW DFT in VASP 6.6.1, with static nuclei and a 600 eV cutoff, on a neutral periodic film of Hf4Zr4O16 with 14 Å of vacuum and a dipole correction. It was cut from the crystal's r²SCAN+rVV10 structure (indexed on a cell of 3.580, 3.580 and 5.181 Å at 90.0°, 90.0° and 90.0°), with a face of 5.062 × 7.243 Å at 90.0°. Hf and Zr fill alternate planes, which cross the film. Energies are on a 2×1 k-mesh that is shifted off Γ. Levels are on a 2×2 one with Γ, which can miss a band's edge, and so are HSE06's energies, as differences from r²SCAN+rVV10's. One-shot HSE06 is HSE06's energy and levels on r²SCAN+rVV10's orbitals, without self-consistency. There is no vibrational energy, substrate or electrode. The learned potential PET-MAD, with an electrostatic term of ours, relaxed 232 arrangements of a face on 1 cut between the layers of cations, with the inside held, and then 37 whole films. It also relaxed 20 starts made from the forms that like films take at another thickness or strain, in a smaller cell or in a like compound, or from its own with Hf and Zr exchanged. With steps from PET-MAD, r²SCAN+rVV10 relaxed 5 structures, and this is the lowest. The others ended +0.00, +0.00, +0.00 and +1.04 eV from it. One that only DFT keeps may have little or no barrier against leaving its phase. No larger cell was searched, and no other phase unless this film or a like one fell into it. Every atom was free, with no symmetry. The other functionals' values are single points on that structure and on its crystal's. By our own marks, a film keeps its phase if at most a twentieth of its middle layers' bonds break, as few are new, and as vectors they lie within 0.3 Å of the crystal's on average, and keep 40% of the differences between their lengths. A bond that moves by over 1.2 Å counts as broken.", "known_errors": ["r²SCAN+rVV10's bare surface energies, as means over Wulff shapes, against 17 measured on oxides, nearly all by calorimetry on powders: 28% off on average (our mark is 25%), and 7 are too large in size; the changes between them are 79% off (mark 50%), and 37 of 49 go the right way. This missed our marks. The measurements disagree too: monoclinic ZrO2 has 3.45 J/m² by its heat of solution (Radha et al., 2009), and 1.93 by that of adsorbing water (Drazin and Castro, 2015).", "r²SCAN+rVV10's shifts of the outer atoms, against 18 from diffraction on TiO2, Al2O3, MgO and ZnO: 64% off on average (our mark is 40%), and 12 are too large in size; 16 of 18 have the right sign. This missed our marks.", "The crystals' ionisation energies in HSE06, one-shot or self-consistent, against 9 from photoemission on oxides and GaN: 7% off on average (our mark is 10%), and 3 are too large in size; the changes between them are 71% off (mark 50%), and 24 of 27 go the right way. This missed our marks.", "A search with twice the effort, from another seed, found a lower form, by over 0.02 J/m², in 0 of 40 bare films that keep their phase. The largest gain was 0.00 J/m², or 0% of their mean surface energy.", "The records give the forms so found, but a film with no such start may have missed as much.", "In PBEsol, Quantum ESPRESSO's energies for each area differ from VASP's by 1.1% on average, in 82 of our bare films.", "On average over the 306 of our bare Hf0.5Zr0.5O2 films that had both, one-shot HSE06 differs from self-consistent HSE06 by 0.2% in the energy for each area, +0.05 eV (+0.6%) in the ionisation energy and +0.13 eV (+2.4%) in the gap."], "doubts": ["Some of these results are doubtful; see the notes after them."], "thickness_at_the_crystal's_density_nm": 0.72, "r²SCAN+rVV10_phase": "Of the 32 bonds that its middle has as cut, it has broken 4, and it has made 0 new. As vectors they lie 0.58 Å from the crystal's, and have 0% of the differences between their lengths. The coordination there is 6.4. So it has left its phase, as it was cut.", "energies": {"about": "The film's energy over that of its crystal, for the area of its two faces, so it's their mean.", "excess_energy_J_per_m2": {"r²SCAN+rVV10": 1.706, "r²SCAN": 1.46, "PBEsol": 1.331, "LDA": 1.551, "one-shot HSE06": 1.325, "HSE06": 1.32, "spread_as_percent_of_the_main_value": 23}, "the_compound's_usual_phase": "monoclinic (P2₁/c)", "the_film's_energy_over_that_phase's_crystal_meV_per_cation": {"r²SCAN+rVV10": 1071.1, "r²SCAN": 949.3, "PBEsol": 868.3, "LDA": 972.0, "one-shot HSE06": 884.3, "HSE06": 880.4}, "its_own_crystal's_part_of_that_meV_per_cation": {"r²SCAN+rVV10": 94.9, "r²SCAN": 114.1, "PBEsol": 106.6, "LDA": 84.7, "one-shot HSE06": 125.9, "HSE06": 124.8}}, "r²SCAN+rVV10_stress": {"about": "The film's stress beyond its crystal's, as the mean of its two faces. It's positive where a face would shrink, and x is along the cell's first axis.", "excess_stress_N_per_m": {"xx": -6.64, "yy": 8.09, "xy": -0.04}}, "levels_eV": {"the_top's_vacuum_over_the_bottom's": {"r²SCAN+rVV10": 0.0, "r²SCAN": 0.0, "PBEsol": 0.0, "LDA": 0.0, "HSE06": 0.0}, "about_the_edges": "Against the vacuum beside each face. The film's own edges are its last filled and first empty levels, wherever in the film they lie.", "the_film's_own_edges": {"r²SCAN+rVV10": {"top": {"ionisation_energy": 5.7, "electron_affinity": 1.91}, "bottom": {"ionisation_energy": 5.7, "electron_affinity": 1.91}, "gap": 3.79}, "one-shot HSE06": {"top": {"ionisation_energy": 6.46, "electron_affinity": 1.5}, "bottom": {"ionisation_energy": 6.46, "electron_affinity": 1.5}, "gap": 4.96}, "HSE06": {"top": {"ionisation_energy": 6.4, "electron_affinity": 1.54}, "bottom": {"ionisation_energy": 6.4, "electron_affinity": 1.54}, "gap": 4.86}}}, "r²SCAN+rVV10_structure": {"about": "Coordinations are Hoppe's effective ones, with their weighted bond lengths. An anion's charge is Bader's, with its hydrogens'. A face's anions are those down to 1.2 Å under its outer layer of cations.", "space_group_within_0.05_A": "P-1", "its_cut_leaves_two_like_faces": true, "the_crystal": {"coordination": 6.7, "bond_A": 2.15, "bader_charge_e": 2.68, "anions": ["8 O on 4 cations at 2.22 Å, -1.34 e"]}, "layers_of_cations_from_the_top": {"coordination": [5.5, 6.4, 6.4, 5.5], "bond_A": [2.101, 2.122, 2.122, 2.101], "bader_charge_e": [2.6, 2.62, 2.62, 2.6]}, "spacings_between_them_A": [1.163, 2.57, 1.162], "their_changes_from_the_crystal's_percent": [-35.8, 41.9, -35.8], "each_face's_anions_and_any_foreign_ones_inside": {"top": ["4 O on 3 cations at 2.14 Å, -1.31 e"], "bottom": ["4 O on 3 cations at 2.14 Å, -1.31 e"]}, "cell_A": [[5.062, 0.0, 0.0], [0.0, 7.243, 0.0], [0.0, 0.0, 19.7]], "fractional_positions": {"O": "0.6908 0.0512 0.6438; 0.6949 0.5589 0.6435; 0.1636 0.0525 0.6413; 0.1651 0.5581 0.6403; 0.6387 0.3025 0.5531; 0.6440 0.8078 0.5503; 0.1551 0.3013 0.5439; 0.1598 0.8087 0.5437; 0.3510 0.5515 0.4562; 0.3557 0.0587 0.4561; 0.8668 0.5523 0.4497; 0.8721 0.0576 0.4468; 0.3455 0.8021 0.3596; 0.3468 0.3076 0.3586; 0.8156 0.8011 0.3565; 0.8196 0.3090 0.3562", "Zr": "0.9150 0.3030 0.6249; 0.4266 0.5565 0.5652; 0.0841 0.8035 0.4347; 0.5956 0.0570 0.3751", "Hf": "0.9150 0.8067 0.6236; 0.4236 0.0539 0.5652; 0.0870 0.3062 0.4348; 0.5958 0.5534 0.3764"}}, "notes_on_the_results": {"doubts": ["This film has left the phase that it was cut from, so its values are those of what it became, and its energy for each area isn't that phase's surface energy. "]}, "run_times": ["a crystal's r²SCAN+rVV10 relaxation in VASP, with steps from PET-MAD, 5 runs (12 to 24 atoms): 246 to 776 s each on 16 vCPUs (AMD EPYC, Intel Xeon).", "a search of the faces with the learned potential PET-MAD, 2 runs (24 atoms): 149 to 287 s each on 16 vCPUs (AMD EPYC, Intel Xeon).", "a film's r²SCAN+rVV10 relaxation in VASP, with steps from PET-MAD, 5 runs (24 atoms): 368 to 1,924 s each on 8 vCPUs (AMD EPYC, Intel Xeon).", "relaxations with the learned potential PET-MAD, 2 runs (24 atoms): 64 to 77 s each on 8 vCPUs (AMD EPYC).", "a film's single points in VASP, in r²SCAN+rVV10, r²SCAN, PBEsol and the LDA, with Bader's charges by critic2 (24 atoms): 526 s on 8 vCPUs (AMD EPYC).", "a film's one-shot HSE06 single point in VASP, after one in r²SCAN+rVV10 (24 atoms): 228 s on 16 vCPUs (AMD EPYC).", "a film's HSE06 single point in VASP, after one in r²SCAN+rVV10 (24 atoms): 2,037 s on 16 vCPUs (Intel Xeon).", "a crystal's single points in VASP, in r²SCAN+rVV10, r²SCAN, PBEsol and the LDA, with Bader's charges by critic2 (12 atoms): 160 s on 8 vCPUs (Intel Xeon).", "a crystal's one-shot HSE06 single point in VASP, after one in r²SCAN+rVV10, 3 runs (12 atoms): 203 to 254 s each on 8 vCPUs (AMD EPYC).", "a crystal's HSE06 single point in VASP, after one in r²SCAN+rVV10, 3 runs (12 atoms): 899 to 1,123 s each on 32 vCPUs (AMD EPYC).", "a crystal's single points in VASP, in r²SCAN+rVV10, r²SCAN, PBEsol and the LDA, with Bader's charges by critic2, 2 runs (12 atoms): 192 to 322 s each on 16 vCPUs (AMD EPYC)."]}